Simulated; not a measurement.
{"formula": "Rb3Ac2BiS6", "space_group": "C2/m", "property": "self-trapping of a carrier as a small polaron", "of": {"carrier": "electron"}, "method": {"name": "r²SCAN+rVV10 supercell at one k-point, searched from several distortions in PBEsol, with the carrier's self-interaction avoided by taking its energy from an orbital of the distorted, neutral cell and its forces from a run with a twentieth of it", "program": "VASP 6.6.1, with our DFT code for the permittivities", "known_error": "In 34 cases in oxides and halides, of which only three were free holes, it agreed with measurement on whether a carrier traps itself."}, "notes": ["A starting distortion around a single atom was calculated for Ac and Rb, and for no other element.", "Only a few of the crystal's bonds and sites were distorted, so a trap elsewhere isn't ruled out.", "The values leave out spin–orbit coupling.", "The remaining notes are on the crystal's structure and ground state.", "Without spin–orbit coupling, the gap in r²SCAN+rVV10 of a compound of Pb, Bi or Po can be far wider than the real one, as it is in PbTe and Bi₂Te₃.", "With spin–orbit coupling a gap in r²SCAN+rVV10 is usually too narrow, so it needn't be nearer the real one than the gap without."], "values": {"trapping_energy_eV": 0.0}, "structure": {"cell": {"a": 7.508, "b": 13.004, "c": 8.04, "beta": 108.14}, "sites": [["Rb", "2a", 0, 0, 0], ["Rb", "4g", 0, 0.3337, 0], ["Bi", "2d", 0, 0.5, 0.5], ["Ac", "4h", 0, 0.1667, 0.5], ["S", "4i", 0.2467, 0, 0.7055], ["S", "8j", 0.2295, 0.3391, 0.7059]], "relaxed_in": "r²SCAN+rVV10", "starting_structure": "a calculated one from the Alexandria database"}, "ground_state": {"method": "r²SCAN+rVV10", "program": "our DFT code", "energy_above_hull_meV_per_atom": 3, "magnetic_order": "none"}, "notes_on_the_results": {"notes": ["The supercell has 48 atoms, and its images lie 11.8 Å apart. In that cell, at one mean-value k-point, away from Γ, VASP relaxed three starting distortions with PBEsol, in which none bound the electron, and then the likeliest of them with r²SCAN+rVV10. In r²SCAN+rVV10, at that k-point, the undistorted cell's lowest empty orbital is 54% on Ac, 28% on Rb, 9% on S and 8% on Bi, counting only what lies within spheres about the atoms, which would miss much of it if it is s-like.", "No self-trapped electron was found. From the likeliest starting structure it spread too far to count as localised in both functionals, even when the forces that it exerts on the atoms were artificially increased. So the trapping energy is given as 0. A large polaron, wider than the cell, isn't ruled out."]}, "run_times": {"this_property": ["Our DFT code, r²SCAN single point, 2 runs (12 atoms): 9 s (3×3×3 k-mesh) and 23 s (5×5×5 k-mesh) on 4 vCPUs (AMD EPYC).", "Our DFT code, r²SCAN single point with band energies, 3 runs (12 atoms, 3×3×3 k-mesh): from 13 s (bands at 75 k-points) to 14 s (bands at 78 k-points) on 16 vCPUs (AMD EPYC), summing to 40 s.", "Our DFT code, r²SCAN DFPT Γ-point phonons, permittivity and Born charges with their ground state (12 atoms, 3×3×3 k-mesh, 4×4×4 k-mesh for the field's response in a reduced basis, 384-point k-mesh for the sum of the electric susceptibility): 3.8 min on 16 vCPUs (AMD EPYC).", "pydefect, finite-size charge corrections: 2 s on 4 vCPUs (AMD EPYC)."]}}